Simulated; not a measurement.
{"formula": "Rb2PdCl6", "space_group": "Fm-3m", "property": "effective masses", "method": {"name": "r²SCAN+rVV10 without spin–orbit coupling or phonons, as the bare bands' conductivity masses, averaged over each edge's carriers at 300 K", "program": "The DFT code and BoltzTraP2 26.3.1"}, "notes": ["The distance to the next band is the least at one k-point, among the states within 0.1 eV of the edge.", "Spin–orbit coupling splits a degenerate valence top, and in our tests on nine cubic crystals made the holes' density-of-states mass 1.8 times lighter.", "The remaining notes are on the crystal's structure and ground state.", "In our tests on compounds of Rh, Ir, Pd, Pt or Au with oxygen or a halogen, the gap in r²SCAN+rVV10 was typically 30 to 50% narrower than HSE06's, which may itself be too wide."], "caution": "Some of these results are doubtful; see the notes after them.", "structure": {"cell": {"a": 9.789}, "sites": [["Rb", "8c", 0.25, 0.25, 0.25], ["Pd", "4a", 0, 0, 0], ["Cl", "24e", 0.238, 0, 0]], "relaxed_in": "r²SCAN+rVV10", "starting_structure": "a calculated one from the Materials Project"}, "values": {"electron_mass_mₑ": 0.72, "electron_density_of_states_mass_mₑ": 1.4, "effective_density_of_conduction_states_at_300_K_per_cm3": 4.3e+19, "conduction_bottom_at": "X", "distance_to_the_next_conduction_band_eV": 0.78, "hole_mass_mₑ": 1.9, "hole_density_of_states_mass_mₑ": 7.4, "effective_density_of_valence_states_at_300_K_per_cm3": 5.1e+20, "valence_top_at": "Γ", "distance_to_the_next_valence_band_eV": 0.0}, "ground_state": {"method": "r²SCAN+rVV10", "program": "dft", "energy_above_hull_meV_per_atom": 0, "magnetic_order": "none"}, "notes_on_the_results": {"notes": ["Three bands meet at the valence top.", "The gap of these bands, 1.32 eV, is well under HSE06's with spin–orbit coupling, 2.25, so their edges may be other states than the real ones, or have other shapes."], "on_the_method": {"known_error": "These bands' gap is far from HSE06's, which our tests don't cover, and a light band's mass can then be off by a factor of two or more."}}, "run_times": {"this_property": ["r²SCAN+rVV10 single point with band energies (9 atoms, 4×4×4 k-mesh, bands at 16 k-points): 8 s on 4 vCPUs (AMD EPYC).", "r²SCAN+rVV10 single point with band energies, 4 runs (9 atoms, 4×4×4 k-mesh): from 5 s (bands at 88 k-points) to 11 s (bands at 320 k-points) on 16 vCPUs (AMD EPYC), summing to 33 s.", "BoltzTraP2, band interpolation and Boltzmann transport (9 atoms, 7 bands, 229 irreducible k-points): 5 s on 4 vCPUs (AMD EPYC).", "Together these used 9.7 vCPU-minutes."]}}